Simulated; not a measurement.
{"material": "amorphous Zn₅₂Sn₄₈ oxide", "nominal_atomic_percent": {"O": 59.68, "Sn": 19.35, "Zn": 20.97}, "how_its_cells_were_made": "The learned potential PET-MAD-S 1.6 cooled 6 melts of about 100 atoms (starting temperature 3200 to 3700 K) at 70 to 81 K/ps, with its pressure corrected to DFT's, to 45% of their starting temperature, and then to 300 K in a few ps. VASP, in r²SCAN+rVV10 without spin, then relaxed each glass's atoms and volume at 0 K. Springs kept the hot anions from pairing. So fast a quench leaves more disorder than a real glass has, and the composition may really crystallise or unmix.", "cell": "Number 6 of 6. One cell's values scatter about the glass's.", "atoms_in_the_cell": {"O": 59, "Sn": 19, "Zn": 21}, "structure": {"method": "A learned potential's quench, last relaxed in r²SCAN+rVV10 by our DFT code.", "cubic_cell_side_angstrom": 10.617, "positions_angstrom": {"O": [[4.98, 0.16, 7.88], [3.69, 5.5, 9.1], [4.11, 3.88, 6.89], [7.51, 1.81, 0.24], [3.68, 3.89, 3.88], [5.52, 7.59, 1.74], [9.73, 0.46, 2.61], [1.04, 6.69, 9.86], [1.24, 7.92, 3.44], [8.43, 3.32, 2.37], [5.22, 10.62, 0.44], [4.99, 7.1, 6.48], [9.0, 7.35, 9.29], [7.86, 6.16, 0.87], [0.47, 1.82, 10.5], [2.94, 9.07, 5.7], [7.75, 8.31, 6.7], [3.7, 6.85, 4.08], [2.4, 10.52, 10.3], [2.95, 8.41, 0.93], [0.29, 5.36, 4.7], [0.25, 5.07, 7.88], [7.14, 0.02, 3.35], [8.79, 0.15, 5.89], [6.34, 5.75, 8.3], [8.48, 5.66, 3.59], [8.99, 3.18, 4.84], [9.17, 8.5, 3.79], [5.77, 2.34, 2.79], [6.33, 2.13, 5.39], [10.58, 8.45, 0.82], [4.2, 10.08, 3.24], [3.26, 2.02, 1.25], [5.75, 4.05, 0.26], [5.87, 8.24, 9.22], [0.63, 2.74, 3.29], [0.21, 5.34, 1.59], [2.61, 5.95, 6.33], [6.67, 7.56, 4.42], [3.72, 1.37, 5.2], [9.14, 4.48, 10.08], [0.72, 0.35, 5.4], [1.68, 10.6, 2.53], [1.83, 3.7, 9.39], [6.21, 4.9, 5.39], [0.18, 7.85, 6.23], [8.81, 5.79, 6.4], [5.82, 9.92, 5.51], [2.46, 1.18, 7.86], [9.78, 2.48, 7.55], [2.89, 8.39, 8.48], [3.29, 5.19, 1.43], [7.62, 0.04, 8.68], [7.99, 9.39, 0.65], [6.52, 2.46, 8.04], [1.33, 3.27, 6.12], [4.37, 2.32, 9.28], [6.01, 4.85, 2.8], [0.11, 9.46, 8.69]], "Sn": [[7.67, 3.78, 0.59], [4.42, 7.13, 8.41], [5.44, 0.81, 4.09], [7.06, 3.56, 4.05], [4.74, 1.99, 6.95], [6.96, 6.46, 6.45], [6.07, 1.12, 9.58], [10.12, 4.17, 6.3], [9.89, 6.41, 0.24], [10.08, 4.38, 3.12], [4.2, 5.22, 5.29], [0.06, 9.27, 2.64], [1.53, 8.67, 10.0], [4.44, 3.66, 1.92], [7.69, 9.39, 4.85], [6.95, 6.61, 2.65], [1.88, 7.4, 5.21], [2.44, 1.86, 9.84], [3.43, 10.38, 1.41]], "Zn": [[9.6, 6.87, 4.8], [9.0, 9.48, 9.64], [6.46, 9.48, 7.62], [10.45, 3.29, 9.32], [8.11, 1.47, 7.3], [10.39, 9.72, 6.72], [2.25, 5.27, 10.49], [10.17, 6.86, 7.81], [7.2, 6.78, 9.68], [2.22, 4.52, 7.64], [7.98, 0.44, 1.62], [2.42, 10.54, 4.48], [6.15, 8.92, 0.53], [9.83, 1.28, 4.44], [3.61, 6.99, 2.07], [3.14, 10.02, 7.47], [0.86, 1.58, 6.94], [4.72, 8.43, 4.8], [0.61, 1.58, 1.74], [2.2, 2.86, 4.47], [5.19, 4.18, 8.94]]}}, "density": {"method": "The volume that VASP's r²SCAN+rVV10 gave after the learned potential's quench.", "known_error": "It was 4% from the measured density (root mean square) in 45 oxide glasses and dense films.", "g_per_cm3": 6.34}, "thermal_conductivity": {"method": "Calculated by the harmonic theory of Allen and Feldman, in r²SCAN+rVV10 without spin, by our plane-wave PAW DFT code. That relaxed the cell's atoms again at its volume, to 0.003 eV/Å, and found its force constants by perturbation theory, at 500 eV and Γ. They were interpolated to 4×4×4 wavevectors, with the long-ranged forces of the Born charges. A mode's diffusivity sums its couplings to the others by the heat flux, and we gave that sum's delta function a Gaussian's standard deviation of 1 meV, which is four spacings of the lower half of the modes. The modes have Bose–Einstein statistics, and the structure is frozen at every temperature. Anharmonicity, the long free paths of sound waves, any electrons' heat and a film's interfaces are left out.", "known_error": "It usually reads low, and it failed its check on films. For about 55 bulk oxide glasses at room temperature, it gave a median 0.8 of the measured value, and 0.65 to 1.1 for eight in ten. About a quarter of those were measured as diffusivities, which we multiplied by our own heat capacities. For 19 oxide and nitride films the median was 0.8 too, but that range was 0.5 to 1.6, and it predicted the changes between one laboratory's films no better than assuming none. In–Zn and In–Ga–Zn oxides read 0.45 to 0.75, and no oxide of Hf or Zr could be checked. Other temperatures are nearly unchecked, and the cold values can be much lower still, as Si₃N₄'s was at 100 K.", "at_300_k_w_per_m_k": 0.817, "along_x_y_and_z_at_300_k_w_per_m_k": [0.836, 0.821, 0.793], "by_temperature_w_per_m_k": {"100 K": 0.457, "150 K": 0.602, "200 K": 0.701, "250 K": 0.77, "300 K": 0.817, "400 K": 0.874, "500 K": 0.905, "600 K": 0.924}}, "dielectric_response": {"method": "Perturbation theory in r²SCAN+rVV10 by our DFT code, on a shifted 2×2×2 mesh, with the ions' part from the harmonic modes at Γ. One soft mode can dominate that part in a cell.", "known_error": "These weren't themselves checked against measurements. In 356 oxide cells both constants were a median 2% above those of a method in VASP, whose static constant erred by about 25% against measured oxides. That one was 1.6 to 1.8 times too high for five of nine films with much La or Zr, and only 0.4 to 0.6 of the four highest measured constants, those of Nb₂O₅, SrTa₂O₆, LaLuO₃ and a bismuth borate.", "electronic_dielectric_constant": 4.35, "static_dielectric_constant": 15.2, "mean_born_charges_e": {"O": -2.08, "Sn": 4.01, "Zn": 2.21}}, "run_times": ["r²SCAN+rVV10 relaxation, perturbation theory with a field and Allen–Feldman sums in our DFT code (99 atoms): 719 s on 16 vCPUs (AMD EPYC)."]}